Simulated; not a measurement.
{"formula": "MnIr", "space_group": "P4/mmm", "property": "surface energy and work function", "of": {"face": "(1 0 1)", "termination": "MnIr, with MnIr at 2.18 Å beneath it as cut"}, "method": {"name": "r²SCAN on a slab", "program": "dft", "known_error": "In our r²SCAN tests on four faces of Fe and Ni, work functions were 0.25 to 1.0 eV too low, and Fe's mean surface energy matched measurement; other magnets' are untested."}, "notes": ["The slab was started in the crystal's magnetic order, and no other was tried at the face.", "The surface stress is rough: in our test on one face of a metal, it went from 0.8 to 1.9 N/m with the mesh and the thickness.", "The moments are sizes, for each element's outermost atoms, however deep those lie. Each is within a sphere whose radius is about 0.4 of its atom's shortest bond, so a change in that bond at the face changes the value by that alone.", "The cut breaks 32.2 Mn–Ir (2.65 Å), 8.1 Ir–Ir (2.74 Å) and 8.1 Mn–Mn (2.74 Å) bonds per nm², for the two new faces together.", "The slab is bare and stoichiometric. A learned potential (PET-OMat) chose its cut and starting positions, from which r²SCAN relaxed it. A reconstruction may have been missed, and no other thickness was tried.", "The values leave out spin–orbit coupling.", "The remaining notes are on the crystal's structure and ground state.", "r²SCAN can give a metal moments that are too large, or that the real one lacks, and can choose the wrong order.", "r²SCAN's large moments on Mn made several metals' volumes over 5% too large in our tests."], "values": {"surface_energy_J_per_m2": 2.39, "work_function_eV": 4.9, "tensile_surface_stress_averaged_over_directions_N_per_m": 1.6, "outer_atoms_move_out_from_slab_middle_A": {"Ir": -0.07, "Mn": 0.05}, "moment_within_spheres_of_topmost_atoms_μB": {"Mn": 3.88}, "their_moment_within_spheres_in_the_crystal_μB": {"Mn": 3.42}}, "structure": {"cell": {"a": 2.739, "c": 3.613}, "sites": [["Mn", "1a", 0, 0, 0], ["Ir", "1d", 0.5, 0.5, 0.5]], "relaxed_in": "r²SCAN", "starting_structure": "a measured one from the Crystallography Open Database", "slab": {"atoms": 20, "thickness_A": 10.9, "surface_cell": {"a": 5.3, "b": 5.3, "gamma": 62.3}}}, "ground_state": {"method": "r²SCAN", "program": "dft", "energy_above_hull_meV_per_atom": 0, "magnetic_order": "antiferromagnetic"}, "run_times": {"this_property": ["The learned potential PET-OMat, first guess at the structure, which DFT may not use (4 atoms): 22 s on 4 vCPUs (Intel Xeon).", "The learned potential PET-OMat, screening and relaxations of candidate slabs, 3 runs (at most 96 atoms): from 29 s (1 face) to 87 s (12 faces) on 16 vCPUs, summing to 2.4 min.", "r²SCAN relaxation in a fixed cell, 5 runs (spin-polarised, cell with vacuum): from 92 s (20 atoms, 49 k-points, 5 steps) to 3.6 min (32 atoms, 35 k-points, 5 steps) on 16 vCPUs, summing to 13 min.", "r²SCAN single point, 7 runs (spin-polarised): from 13 s (8 atoms, 1,800 k-points) to 2.1 min (32 atoms, 80 k-points, cell with vacuum) on 16 vCPUs (AMD EPYC), summing to 8.0 min.", "r²SCAN single point, 3 runs (4 atoms, spin-polarised): from 29 s (3,528 k-points) to 80 s (3,630 k-points) on 4 vCPUs (AMD EPYC), summing to 3.1 min.", "Together these used 6.4 vCPU-hours.", "These runs were for 5 cuts of its faces together."]}}